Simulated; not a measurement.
{"material": "amorphous Hf₀.₆Ti₀.₄O₂ on GaN", "family": "amorphous insulators on GaN and silicon carbide", "design": {"channel": "GaN", "host": "Hf", "guest": "Ti", "share": 0.4, "nitrogen": 0}, "what": "one periodic stack of amorphous Hf₀.₆Ti₀.₄O₂ and GaN(0001), with two interfaces", "formula": "Ga120Hf21Ti14H18N120O79", "method": "Quenched from the melt with the learned potential PET-MAD, and partly relaxed in r²SCAN with the channel's inner planes held. The barriers use this stack's line-up, HSE06 edges for the channel, and dielectric-dependent PBE0 edges for the vibrating glass. The channel is two mirrored halves, whose backs are capped with hydrogen and face each other across a gap.", "check_against_measurements": {"summary": "Barriers for holes were compared with 18 photoemission values from three groups, mostly of simple oxides on GaN. A change of insulator within one group's values was 0.63 eV off, against 1.03 eV for predicting no change, but among the metal oxides alone it was hardly better than predicting no change. Barriers for electrons failed the same check (1.6 eV off, no better than no change), and oxynitrides, the interface's own dipole and the other properties are unchecked.", "properties": {"barrier for holes": {"bar": "missed, with an error in a change of 0.63 eV, where 0.5 was allowed and predicting no change gives 1.03", "least_change_taken_as_resolved": "0.65 eV"}}, "failed": {"barrier for electrons": "an error in a change of 1.63 eV, against a bar of 0.50 and 1.60 for predicting no change"}}, "known_limit": "Against 12 measured cases on GaN and SiC, ten of this method's conduction edges were within about 0.8 eV, as often high as low. MgO's was about 3 eV too low, and that of an oxide of Al and Ti 1.5 eV too high. So a change in the barrier for electrons between insulators was no better than predicting none.", "caveats": ["By our own rule, a cell is partly crystallised if its cations' strongest Bragg peak is over half a perfect crystal's. Glassy ones have 0.15 to 0.4 of it, and some lie between.", "The hybrid's gaps of these glasses can miss those of real films by about 2 eV either way. Silica's is 9.9 eV against a measured 8.9 (Afanas'ev and Stesmans, 2000), and MgO's barriers on GaN are 2.3 eV for holes and 0.1 for electrons, against a measured 1.2 and 2.8 (Supardan and colleagues, 2019)."], "against_photoemission": "This very pair wasn't compared. In the check's HfO₂ on GaN, the barrier for holes is 0.31 eV above the median of 2 series of measurements (whose values span 1.3 eV). This design may miss by another amount.", "quench_ps": 13.8, "partly_crystallised": false, "strongest_bragg_peak_of_the_cations": 0.264, "barriers_ev": {"electrons": 1.471, "holes": 0.708}, "r2scan_gap_at_one_k_point_ev": 2.425, "largest_force_left_ev_angstrom": 0.127, "structure_from_learned_potential": {"lattice_angstrom": [[9.567, 5.524, 0.0], [-9.567, 5.524, 0.0], [0.0, 0.0, 46.714]], "sites_fractional": [["Ga", 0.9993, 0.4946, 0.5984], ["Ga", 0.1674, 0.8346, 0.5987], ["Ga", 0.9991, 0.9979, 0.6008], ["Ga", 0.1662, 0.3339, 0.5992], ["Ga", 0.3333, 0.6698, 0.6013], ["Ga", 0.3331, 0.1666, 0.601], ["Ga", 0.4972, 0.501, 0.6], ["Ga", 0.664, 0.833, 0.601], ["Ga", 0.4998, 0.9996, 0.6018], ["Ga", 0.6658, 0.3325, 0.5996], ["Ga", 0.8302, 0.6659, 0.6002], ["Ga", 0.8324, 0.1648, 0.5999], ["N", 0.1667, 0.6649, 0.5863], ["N", 0.3359, 0.0022, 0.5872], ["N", 0.1662, 0.166, 0.5872], ["N", 0.3317, 0.5024, 0.5867], ["N", 0.4987, 0.8344, 0.587], ["N", 0.4987, 0.334, 0.5868], ["N", 0.6642, 0.6668, 0.5871], ["N", 0.8327, 0.9987, 0.587], ["N", 0.6656, 0.1649, 0.587], ["N", 0.8321, 0.4983, 0.5864], ["N", 0.9983, 0.8333, 0.5862], ["N", 0.998, 0.3287, 0.5858], ["Ga", 0.1673, 0.6664, 0.5447], ["Ga", 0.3344, 0.0008, 0.5452], ["Ga", 0.1665, 0.1661, 0.5452], ["Ga", 0.3334, 0.5008, 0.545], ["Ga", 0.4996, 0.8335, 0.5453], ["Ga", 0.4996, 0.3334, 0.5451], ["Ga", 0.6666, 0.667, 0.5451], ["Ga", 0.8333, 0.9997, 0.5452], ["Ga", 0.6662, 0.166, 0.5451], ["Ga", 0.8329, 0.4998, 0.5448], ["Ga", 0.9996, 0.8335, 0.5448], ["Ga", 0.9996, 0.3324, 0.5443], ["N", 0.0, 0.5, 0.5313], ["N", 0.1667, 0.8333, 0.5313], ["N", 0.0, 0.0, 0.5313], ["N", 0.1667, 0.3333, 0.5313], ["N", 0.3333, 0.6667, 0.5313], ["N", 0.3333, 0.1667, 0.5313], ["N", 0.5, 0.5, 0.5313], ["N", 0.6667, 0.8333, 0.5313], ["N", 0.5, 0.0, 0.5313], ["N", 0.6667, 0.3333, 0.5313], ["N", 0.8333, 0.6667, 0.5313], ["N", 0.8333, 0.1667, 0.5313], ["Ga", 0.0, 0.5, 0.4894], ["Ga", 0.1667, 0.8333, 0.4894], ["Ga", 0.0, 0.0, 0.4894], ["Ga", 0.1667, 0.3333, 0.4894], ["Ga", 0.3333, 0.6667, 0.4894], ["Ga", 0.3333, 0.1667, 0.4894], ["Ga", 0.5, 0.5, 0.4894], ["Ga", 0.6667, 0.8333, 0.4894], ["Ga", 0.5, 0.0, 0.4894], ["Ga", 0.6667, 0.3333, 0.4894], ["Ga", 0.8333, 0.6667, 0.4894], ["Ga", 0.8333, 0.1667, 0.4894], ["N", 0.1667, 0.6667, 0.4757], ["N", 0.3333, 1.0, 0.4757], ["N", 0.1667, 0.1667, 0.4757], ["N", 0.3333, 0.5, 0.4757], ["N", 0.5, 0.8333, 0.4757], ["N", 0.5, 0.3333, 0.4757], ["N", 0.6667, 0.6667, 0.4757], ["N", 0.8333, 1.0, 0.4757], ["N", 0.6667, 0.1667, 0.4757], ["N", 0.8333, 0.5, 0.4757], ["N", 0.0, 0.8333, 0.4757], ["N", 1.0, 0.3333, 0.4757], ["Ga", 0.1667, 0.6667, 0.4338], ["Ga", 0.3333, 1.0, 0.4338], ["Ga", 0.1667, 0.1667, 0.4338], ["Ga", 0.3333, 0.5, 0.4338], ["Ga", 0.5, 0.8333, 0.4338], ["Ga", 0.5, 0.3333, 0.4338], ["Ga", 0.6667, 0.6667, 0.4338], ["Ga", 0.8333, 1.0, 0.4338], ["Ga", 0.6667, 0.1667, 0.4338], ["Ga", 0.8333, 0.5, 0.4338], ["Ga", 0.0, 0.8333, 0.4338], ["Ga", 1.0, 0.3333, 0.4338], ["N", 0.0, 0.5, 0.4201], ["N", 0.1667, 0.8333, 0.4201], ["N", 0.0, 0.0, 0.4201], ["N", 0.1667, 0.3333, 0.4201], ["N", 0.3333, 0.6667, 0.4201], ["N", 0.3333, 0.1667, 0.4201], ["N", 0.5, 0.5, 0.4201], ["N", 0.6667, 0.8333, 0.4201], ["N", 0.5, 0.0, 0.4201], ["N", 0.6667, 0.3333, 0.4201], ["N", 0.8333, 0.6667, 0.4201], ["N", 0.8333, 0.1667, 0.4201], ["Ga", 0.0, 0.5, 0.3782], ["Ga", 0.1667, 0.8333, 0.3782], ["Ga", 0.0, 0.0, 0.3782], ["Ga", 0.1667, 0.3333, 0.3782], ["Ga", 0.3333, 0.6667, 0.3782], ["Ga", 0.3333, 0.1667, 0.3782], ["Ga", 0.5, 0.5, 0.3782], ["Ga", 0.6667, 0.8333, 0.3782], ["Ga", 0.5, 0.0, 0.3782], ["Ga", 0.6667, 0.3333, 0.3782], ["Ga", 0.8333, 0.6667, 0.3782], ["Ga", 0.8333, 0.1667, 0.3782], ["N", 0.1667, 0.6667, 0.3645], ["N", 0.3333, 1.0, 0.3645], ["N", 0.1667, 0.1667, 0.3645], ["N", 0.3333, 0.5, 0.3645], ["N", 0.5, 0.8333, 0.3645], ["N", 0.5, 0.3333, 0.3645], ["N", 0.6667, 0.6667, 0.3645], ["N", 0.8333, 1.0, 0.3645], ["N", 0.6667, 0.1667, 0.3645], ["N", 0.8333, 0.5, 0.3645], ["N", 0.0, 0.8333, 0.3645], ["N", 1.0, 0.3333, 0.3645], ["H", 0.3333, 1.0, 0.3427], ["H", 0.1667, 0.1667, 0.3427], ["H", 0.3333, 0.5, 0.3427], ["H", 0.5, 0.8333, 0.3427], ["H", 0.6667, 0.6667, 0.3427], ["H", 0.6667, 0.1667, 0.3427], ["H", 0.8333, 0.5, 0.3427], ["H", 0.0, 0.8333, 0.3427], ["H", 1.0, 0.3333, 0.3427], ["Ga", 0.9983, 0.4987, 0.9993], ["Ga", 0.1632, 0.8341, 0.0011], ["Ga", 0.0044, 0.0042, 0.0012], ["Ga", 0.1627, 0.3306, 0.0031], ["Ga", 0.3317, 0.6649, 0.9993], ["Ga", 0.3311, 0.1681, 0.9998], ["Ga", 0.4995, 0.4997, 0.0007], ["Ga", 0.6672, 0.8307, 0.0006], ["Ga", 0.4924, 0.999, 0.0], ["Ga", 0.6634, 0.3309, 0.9987], ["Ga", 0.8326, 0.6635, 0.0015], ["Ga", 0.8253, 0.1607, 0.0002], ["N", 0.1654, 0.6669, 0.0135], ["N", 0.3287, 0.0009, 0.0144], ["N", 0.1682, 0.168, 0.0154], ["N", 0.3327, 0.4996, 0.0142], ["N", 0.499, 0.8327, 0.0123], ["N", 0.4988, 0.3324, 0.0133], ["N", 0.6666, 0.6656, 0.0148], ["N", 0.8329, 0.9988, 0.0139], ["N", 0.6617, 0.1636, 0.0139], ["N", 0.8314, 0.4955, 0.0134], ["N", 0.9963, 0.8333, 0.0143], ["N", 0.9922, 0.329, 0.0137], ["Ga", 0.1667, 0.6666, 0.0553], ["Ga", 0.3329, 0.0004, 0.0557], ["Ga", 0.1675, 0.1666, 0.0564], ["Ga", 0.334, 0.5004, 0.0558], ["Ga", 0.4998, 0.8332, 0.055], ["Ga", 0.5003, 0.3331, 0.0552], ["Ga", 0.6668, 0.6667, 0.056], ["Ga", 0.8336, 0.0001, 0.0556], ["Ga", 0.666, 0.1662, 0.0554], ["Ga", 0.833, 0.4986, 0.0553], ["Ga", 0.9995, 0.8333, 0.0559], ["Ga", 0.9982, 0.3327, 0.0557], ["N", 0.0, 0.5, 0.0693], ["N", 0.1667, 0.8333, 0.0693], ["N", 0.0, 0.0, 0.0693], ["N", 0.1667, 0.3333, 0.0693], ["N", 0.3333, 0.6667, 0.0693], ["N", 0.3333, 0.1667, 0.0693], ["N", 0.5, 0.5, 0.0693], ["N", 0.6667, 0.8333, 0.0693], ["N", 0.5, 0.0, 0.0693], ["N", 0.6667, 0.3333, 0.0693], ["N", 0.8333, 0.6667, 0.0693], ["N", 0.8333, 0.1667, 0.0693], ["Ga", 0.0, 0.5, 0.1112], ["Ga", 0.1667, 0.8333, 0.1112], ["Ga", 0.0, 0.0, 0.1112], ["Ga", 0.1667, 0.3333, 0.1112], ["Ga", 0.3333, 0.6667, 0.1112], ["Ga", 0.3333, 0.1667, 0.1112], ["Ga", 0.5, 0.5, 0.1112], ["Ga", 0.6667, 0.8333, 0.1112], ["Ga", 0.5, 0.0, 0.1112], ["Ga", 0.6667, 0.3333, 0.1112], ["Ga", 0.8333, 0.6667, 0.1112], ["Ga", 0.8333, 0.1667, 0.1112], ["N", 0.1667, 0.6667, 0.1249], ["N", 0.3333, 1.0, 0.1249], ["N", 0.1667, 0.1667, 0.1249], ["N", 0.3333, 0.5, 0.1249], ["N", 0.5, 0.8333, 0.1249], ["N", 0.5, 0.3333, 0.1249], ["N", 0.6667, 0.6667, 0.1249], ["N", 0.8333, 1.0, 0.1249], ["N", 0.6667, 0.1667, 0.1249], ["N", 0.8333, 0.5, 0.1249], ["N", 0.0, 0.8333, 0.1249], ["N", 1.0, 0.3333, 0.1249], ["Ga", 0.1667, 0.6667, 0.1668], ["Ga", 0.3333, 1.0, 0.1668], ["Ga", 0.1667, 0.1667, 0.1668], ["Ga", 0.3333, 0.5, 0.1668], ["Ga", 0.5, 0.8333, 0.1668], ["Ga", 0.5, 0.3333, 0.1668], ["Ga", 0.6667, 0.6667, 0.1668], ["Ga", 0.8333, 1.0, 0.1668], ["Ga", 0.6667, 0.1667, 0.1668], ["Ga", 0.8333, 0.5, 0.1668], ["Ga", 0.0, 0.8333, 0.1668], ["Ga", 1.0, 0.3333, 0.1668], ["N", 0.0, 0.5, 0.1805], ["N", 0.1667, 0.8333, 0.1805], ["N", 0.0, 0.0, 0.1805], ["N", 0.1667, 0.3333, 0.1805], ["N", 0.3333, 0.6667, 0.1805], ["N", 0.3333, 0.1667, 0.1805], ["N", 0.5, 0.5, 0.1805], ["N", 0.6667, 0.8333, 0.1805], ["N", 0.5, 0.0, 0.1805], ["N", 0.6667, 0.3333, 0.1805], ["N", 0.8333, 0.6667, 0.1805], ["N", 0.8333, 0.1667, 0.1805], ["Ga", 0.0, 0.5, 0.2224], ["Ga", 0.1667, 0.8333, 0.2224], ["Ga", 0.0, 0.0, 0.2224], ["Ga", 0.1667, 0.3333, 0.2224], ["Ga", 0.3333, 0.6667, 0.2224], ["Ga", 0.3333, 0.1667, 0.2224], ["Ga", 0.5, 0.5, 0.2224], ["Ga", 0.6667, 0.8333, 0.2224], ["Ga", 0.5, 0.0, 0.2224], ["Ga", 0.6667, 0.3333, 0.2224], ["Ga", 0.8333, 0.6667, 0.2224], ["Ga", 0.8333, 0.1667, 0.2224], ["N", 0.1667, 0.6667, 0.2361], ["N", 0.3333, 1.0, 0.2361], ["N", 0.1667, 0.1667, 0.2361], ["N", 0.3333, 0.5, 0.2361], ["N", 0.5, 0.8333, 0.2361], ["N", 0.5, 0.3333, 0.2361], ["N", 0.6667, 0.6667, 0.2361], ["N", 0.8333, 1.0, 0.2361], ["N", 0.6667, 0.1667, 0.2361], ["N", 0.8333, 0.5, 0.2361], ["N", 0.0, 0.8333, 0.2361], ["N", 1.0, 0.3333, 0.2361], ["H", 0.3333, 1.0, 0.2579], ["H", 0.1667, 0.1667, 0.2579], ["H", 0.3333, 0.5, 0.2579], ["H", 0.5, 0.8333, 0.2579], ["H", 0.6667, 0.6667, 0.2579], ["H", 0.6667, 0.1667, 0.2579], ["H", 0.8333, 0.5, 0.2579], ["H", 0.0, 0.8333, 0.2579], ["H", 1.0, 0.3333, 0.2579], ["O", 0.7739, 0.1872, 0.8125], ["Ti", 0.337, 0.8697, 0.8073], ["Hf", 0.003, 0.659, 0.6532], ["O", 0.5406, 0.6106, 0.8012], ["Ti", 0.4958, 0.6853, 0.8343], ["O", 0.352, 0.6904, 0.8173], ["O", 0.4721, 0.0469, 0.9086], ["O", 0.6675, 0.8512, 0.64], ["O", 0.8139, 0.473, 0.7299], ["O", 0.6376, 0.3969, 0.8015], ["O", 0.3147, 0.6367, 0.96], ["O", 0.0485, 0.6811, 0.6937], ["O", 0.3684, 0.829, 0.7702], ["O", 0.0184, 0.1564, 0.9135], ["O", 0.3177, 0.3256, 0.6821], ["O", 0.6103, 0.4895, 0.6935], ["Ti", 0.683, 0.6574, 0.944], ["O", 0.1554, 0.8125, 0.8035], ["Hf", 0.0032, 0.7401, 0.9303], ["O", 0.5835, 0.9996, 0.862], ["Ti", 0.6634, 0.5563, 0.7851], ["O", 0.3563, 0.6819, 0.6416], ["O", 0.6305, 0.5374, 0.7472], ["Ti", 0.1702, 0.4895, 0.9447], ["Hf", 0.6749, 0.176, 0.6665], ["O", 0.1681, 0.9834, 0.692], ["O", 0.8356, 0.6486, 0.9618], ["Hf", 0.461, 0.7186, 0.7731], ["Hf", 0.2791, 0.3262, 0.8247], ["O", 0.0257, 0.5032, 0.9599], ["O", 0.1198, 0.3168, 0.8002], ["Hf", 0.9744, 0.3346, 0.8275], ["O", 0.1489, 0.3818, 0.8537], ["O", 0.633, 0.231, 0.7513], ["Ti", 0.2871, 0.1676, 0.7562], ["O", 0.124, 0.5045, 0.9055], ["Hf", 0.636, 0.6714, 0.7126], ["O", 0.1528, 0.3322, 0.9637], ["Ti", 0.4125, 0.8932, 0.8784], ["O", 0.3277, 0.174, 0.6409], ["Hf", 0.7165, 0.001, 0.8359], ["O", 0.1912, 0.8337, 0.9095], ["O", 0.4664, 0.0099, 0.9614], ["O", 0.1509, 0.852, 0.9621], ["Hf", 0.1659, 0.126, 0.6688], ["O", 0.848, 0.6725, 0.7877], ["Ti", 0.1545, 0.3621, 0.7607], ["O", 0.1565, 0.2128, 0.7449], ["Hf", 0.6453, 0.157, 0.937], ["O", 0.999, 0.486, 0.6381], ["O", 0.0177, 0.3788, 0.7448], ["Ti", 0.0054, 0.3219, 0.6643], ["O", 0.4325, 0.2827, 0.7354], ["O", 0.1419, 0.468, 0.6867], ["O", 0.5355, 0.5274, 0.9622], ["O", 0.4021, 0.7115, 0.8762], ["Hf", 0.5031, 0.3472, 0.6641], ["O", 0.4542, 0.0598, 0.8045], ["O", 0.2823, 0.3911, 0.9165], ["O", 0.5991, 0.7693, 0.7432], ["Ti", 0.7664, 0.8045, 0.8862], ["Hf", 0.0147, 0.6526, 0.7832], ["O", 0.1616, 0.3513, 0.639], ["Hf", 0.9877, 0.4946, 0.7172], ["O", 0.3666, 0.8548, 0.6935], ["O", 0.4742, 0.486, 0.6396], ["O", 0.5678, 0.2356, 0.6921], ["O", 0.2107, 0.0965, 0.91], ["Hf", 0.6271, 0.2184, 0.7924], ["O", 0.3308, 0.2493, 0.792], ["Ti", 0.4818, 0.8452, 0.668], ["O", 0.8375, 0.656, 0.6389], ["Hf", 0.0506, 0.0888, 0.8741], ["O", 0.8002, 0.8262, 0.6943], ["O", 0.9422, 0.8884, 0.8696], ["O", 0.6569, 0.3048, 0.96], ["O", 0.4164, 0.4989, 0.8496], ["O", 0.2166, 0.1711, 0.85], ["Hf", 0.8586, 0.0022, 0.9385], ["O", 0.9232, 0.1249, 0.8476], ["O", 0.2407, 0.9868, 0.7479], ["O", 0.0005, 0.1638, 0.6811], ["Hf", 0.8216, 0.9671, 0.6668], ["O", 0.0265, 0.0502, 0.9626], ["Hf", 0.3046, 0.0021, 0.9341], ["O", 0.9885, 0.4827, 0.8013], ["O", 0.097, 0.6773, 0.744], ["O", 0.6741, 0.8005, 0.8517], ["O", 0.4814, 0.6721, 0.6878], ["O", 0.5977, 0.8703, 0.806], ["Ti", 0.1916, 0.2127, 0.9357], ["O", 0.7957, 0.2677, 0.9092], ["O", 0.5149, 0.9995, 0.6422], ["O", 0.1594, 0.819, 0.6372], ["Ti", 0.6191, 0.3557, 0.7266], ["O", 0.9145, 0.4139, 0.8585], ["O", 0.8633, 0.3299, 0.6856], ["Ti", 0.9278, 0.4335, 0.8959], ["O", 0.7523, 0.9462, 0.9011], ["O", 0.7796, 0.1116, 0.9602], ["Hf", 0.2092, 0.8575, 0.7162], ["O", 0.6391, 0.3072, 0.6391], ["O", 0.3136, 0.5261, 0.7595], ["Hf", 0.3261, 0.5074, 0.666], ["O", 0.7006, 0.8235, 0.9611], ["O", 0.9977, 0.0044, 0.6409], ["O", 0.8889, 0.833, 0.9232], ["O", 0.6605, 0.996, 0.6841], ["O", 0.8998, 0.5731, 0.9067], ["O", 0.642, 0.6415, 0.906], ["Hf", 0.2874, 0.5031, 0.8825], ["O", 0.3104, 0.1685, 0.9599], ["O", 0.8359, 0.1747, 0.6404], ["O", 0.3156, 0.8843, 0.8496]]}, "structure_after_r2scan": {"lattice_angstrom": [[9.567, 5.524, 0.0], [-9.567, 5.524, 0.0], [0.0, 0.0, 46.714]], "sites_fractional": [["Ga", 0.9997, 0.4957, 0.5988], ["Ga", 0.1675, 0.8345, 0.5987], ["Ga", 0.9993, 0.998, 0.6008], ["Ga", 0.1666, 0.3348, 0.5994], ["Ga", 0.334, 0.67, 0.6015], ["Ga", 0.333, 0.1665, 0.6012], ["Ga", 0.498, 0.5008, 0.6003], ["Ga", 0.6648, 0.8334, 0.6011], ["Ga", 0.5001, 0.9994, 0.602], ["Ga", 0.6656, 0.3324, 0.5998], ["Ga", 0.831, 0.6663, 0.6003], ["Ga", 0.8332, 0.1655, 0.5999], ["N", 0.1675, 0.6651, 0.5863], ["N", 0.3364, 0.0025, 0.5873], ["N", 0.1664, 0.1665, 0.5873], ["N", 0.3328, 0.5029, 0.5869], ["N", 0.4993, 0.8345, 0.5871], ["N", 0.4986, 0.3337, 0.5869], ["N", 0.6647, 0.6669, 0.5872], ["N", 0.8333, 0.9992, 0.5871], ["N", 0.6659, 0.1649, 0.5871], ["N", 0.8322, 0.4982, 0.5865], ["N", 0.9988, 0.8338, 0.5862], ["N", 0.9987, 0.33, 0.5859], ["Ga", 0.1674, 0.6664, 0.5449], ["Ga", 0.3346, 0.0008, 0.5453], ["Ga", 0.1666, 0.1663, 0.5453], ["Ga", 0.3335, 0.501, 0.5451], ["Ga", 0.4998, 0.8336, 0.5454], ["Ga", 0.4996, 0.3334, 0.5452], ["Ga", 0.6665, 0.6669, 0.5453], ["Ga", 0.8334, 0.9997, 0.5453], ["Ga", 0.6663, 0.166, 0.5452], ["Ga", 0.833, 0.4999, 0.5449], ["Ga", 0.9995, 0.8335, 0.5449], ["Ga", 0.9997, 0.3327, 0.5445], ["N", 0.0, 0.5, 0.5313], ["N", 0.1667, 0.8333, 0.5313], ["N", 0.0, 0.0, 0.5313], ["N", 0.1667, 0.3333, 0.5313], ["N", 0.3333, 0.6667, 0.5313], ["N", 0.3333, 0.1667, 0.5313], ["N", 0.5, 0.5, 0.5313], ["N", 0.6667, 0.8333, 0.5313], ["N", 0.5, 0.0, 0.5313], ["N", 0.6667, 0.3333, 0.5313], ["N", 0.8333, 0.6667, 0.5313], ["N", 0.8333, 0.1667, 0.5313], ["Ga", 0.0, 0.5, 0.4894], ["Ga", 0.1667, 0.8333, 0.4894], ["Ga", 0.0, 0.0, 0.4894], ["Ga", 0.1667, 0.3333, 0.4894], ["Ga", 0.3333, 0.6667, 0.4894], ["Ga", 0.3333, 0.1667, 0.4894], ["Ga", 0.5, 0.5, 0.4894], ["Ga", 0.6667, 0.8333, 0.4894], ["Ga", 0.5, 0.0, 0.4894], ["Ga", 0.6667, 0.3333, 0.4894], ["Ga", 0.8333, 0.6667, 0.4894], ["Ga", 0.8333, 0.1667, 0.4894], ["N", 0.1667, 0.6667, 0.4757], ["N", 0.3333, 1.0, 0.4757], ["N", 0.1667, 0.1667, 0.4757], ["N", 0.3333, 0.5, 0.4757], ["N", 0.5, 0.8333, 0.4757], ["N", 0.5, 0.3333, 0.4757], ["N", 0.6667, 0.6667, 0.4757], ["N", 0.8333, 1.0, 0.4757], ["N", 0.6667, 0.1667, 0.4757], ["N", 0.8333, 0.5, 0.4757], ["N", 0.0, 0.8333, 0.4757], ["N", 1.0, 0.3333, 0.4757], ["Ga", 0.1667, 0.6667, 0.4338], ["Ga", 0.3333, 1.0, 0.4338], ["Ga", 0.1667, 0.1667, 0.4338], ["Ga", 0.3333, 0.5, 0.4338], ["Ga", 0.5, 0.8333, 0.4338], ["Ga", 0.5, 0.3333, 0.4338], ["Ga", 0.6667, 0.6667, 0.4338], ["Ga", 0.8333, 1.0, 0.4338], ["Ga", 0.6667, 0.1667, 0.4338], ["Ga", 0.8333, 0.5, 0.4338], ["Ga", 0.0, 0.8333, 0.4338], ["Ga", 1.0, 0.3333, 0.4338], ["N", 0.0, 0.5, 0.4201], ["N", 0.1667, 0.8333, 0.4201], ["N", 0.0, 0.0, 0.4201], ["N", 0.1667, 0.3333, 0.4201], ["N", 0.3333, 0.6667, 0.4201], ["N", 0.3333, 0.1667, 0.4201], ["N", 0.5, 0.5, 0.4201], ["N", 0.6667, 0.8333, 0.4201], ["N", 0.5, 0.0, 0.4201], ["N", 0.6667, 0.3333, 0.4201], ["N", 0.8333, 0.6667, 0.4201], ["N", 0.8333, 0.1667, 0.4201], ["Ga", 0.0, 0.5, 0.3782], ["Ga", 0.1667, 0.8333, 0.3782], ["Ga", 0.0, 0.0, 0.3782], ["Ga", 0.1667, 0.3333, 0.3782], ["Ga", 0.3333, 0.6667, 0.3782], ["Ga", 0.3333, 0.1667, 0.3782], ["Ga", 0.5, 0.5, 0.3782], ["Ga", 0.6667, 0.8333, 0.3782], ["Ga", 0.5, 0.0, 0.3782], ["Ga", 0.6667, 0.3333, 0.3782], ["Ga", 0.8333, 0.6667, 0.3782], ["Ga", 0.8333, 0.1667, 0.3782], ["N", 0.1667, 0.6667, 0.3645], ["N", 0.3333, 1.0, 0.3645], ["N", 0.1667, 0.1667, 0.3645], ["N", 0.3333, 0.5, 0.3645], ["N", 0.5, 0.8333, 0.3645], ["N", 0.5, 0.3333, 0.3645], ["N", 0.6667, 0.6667, 0.3645], ["N", 0.8333, 1.0, 0.3645], ["N", 0.6667, 0.1667, 0.3645], ["N", 0.8333, 0.5, 0.3645], ["N", 0.0, 0.8333, 0.3645], ["N", 1.0, 0.3333, 0.3645], ["H", 0.3333, 1.0, 0.3427], ["H", 0.1667, 0.1667, 0.3427], ["H", 0.3333, 0.5, 0.3427], ["H", 0.5, 0.8333, 0.3427], ["H", 0.6667, 0.6667, 0.3427], ["H", 0.6667, 0.1667, 0.3427], ["H", 0.8333, 0.5, 0.3427], ["H", 0.0, 0.8333, 0.3427], ["H", 1.0, 0.3333, 0.3427], ["Ga", 0.9993, 0.5011, 0.9997], ["Ga", 0.1647, 0.8359, 0.0011], ["Ga", 0.0057, 0.0058, 0.0009], ["Ga", 0.1641, 0.3323, 0.0022], ["Ga", 0.333, 0.6668, 0.9995], ["Ga", 0.3321, 0.1688, 0.9992], ["Ga", 0.5003, 0.5012, 0.0003], ["Ga", 0.6692, 0.8327, 0.0003], ["Ga", 0.4936, 0.0004, 0.9998], ["Ga", 0.6648, 0.3321, 0.9987], ["Ga", 0.8331, 0.6647, 0.0016], ["Ga", 0.8263, 0.1615, 0.0], ["N", 0.1668, 0.6685, 0.0136], ["N", 0.3302, 0.0025, 0.0143], ["N", 0.1698, 0.1704, 0.0151], ["N", 0.3332, 0.5009, 0.014], ["N", 0.5007, 0.8343, 0.0122], ["N", 0.4997, 0.3337, 0.013], ["N", 0.6672, 0.6669, 0.0147], ["N", 0.8344, 0.0005, 0.0139], ["N", 0.6631, 0.1648, 0.0138], ["N", 0.8324, 0.4969, 0.0136], ["N", 0.9974, 0.8349, 0.0142], ["N", 0.994, 0.3307, 0.0133], ["Ga", 0.1668, 0.6669, 0.0554], ["Ga", 0.3331, 0.0008, 0.0556], ["Ga", 0.1677, 0.1671, 0.0561], ["Ga", 0.3339, 0.5005, 0.0556], ["Ga", 0.5001, 0.8336, 0.0549], ["Ga", 0.5, 0.3331, 0.055], ["Ga", 0.6668, 0.6668, 0.0559], ["Ga", 0.8336, 0.0002, 0.0555], ["Ga", 0.6662, 0.1666, 0.0553], ["Ga", 0.833, 0.4989, 0.0554], ["Ga", 0.9996, 0.8337, 0.0558], ["Ga", 0.9985, 0.3328, 0.0554], ["N", 0.0, 0.5, 0.0693], ["N", 0.1667, 0.8333, 0.0693], ["N", 0.0, 0.0, 0.0693], ["N", 0.1667, 0.3333, 0.0693], ["N", 0.3333, 0.6667, 0.0693], ["N", 0.3333, 0.1667, 0.0693], ["N", 0.5, 0.5, 0.0693], ["N", 0.6667, 0.8333, 0.0693], ["N", 0.5, 0.0, 0.0693], ["N", 0.6667, 0.3333, 0.0693], ["N", 0.8333, 0.6667, 0.0693], ["N", 0.8333, 0.1667, 0.0693], ["Ga", 0.0, 0.5, 0.1112], ["Ga", 0.1667, 0.8333, 0.1112], ["Ga", 0.0, 0.0, 0.1112], ["Ga", 0.1667, 0.3333, 0.1112], ["Ga", 0.3333, 0.6667, 0.1112], ["Ga", 0.3333, 0.1667, 0.1112], ["Ga", 0.5, 0.5, 0.1112], ["Ga", 0.6667, 0.8333, 0.1112], ["Ga", 0.5, 0.0, 0.1112], ["Ga", 0.6667, 0.3333, 0.1112], ["Ga", 0.8333, 0.6667, 0.1112], ["Ga", 0.8333, 0.1667, 0.1112], ["N", 0.1667, 0.6667, 0.1249], ["N", 0.3333, 1.0, 0.1249], ["N", 0.1667, 0.1667, 0.1249], ["N", 0.3333, 0.5, 0.1249], ["N", 0.5, 0.8333, 0.1249], ["N", 0.5, 0.3333, 0.1249], ["N", 0.6667, 0.6667, 0.1249], ["N", 0.8333, 1.0, 0.1249], ["N", 0.6667, 0.1667, 0.1249], ["N", 0.8333, 0.5, 0.1249], ["N", 0.0, 0.8333, 0.1249], ["N", 1.0, 0.3333, 0.1249], ["Ga", 0.1667, 0.6667, 0.1668], ["Ga", 0.3333, 1.0, 0.1668], ["Ga", 0.1667, 0.1667, 0.1668], ["Ga", 0.3333, 0.5, 0.1668], ["Ga", 0.5, 0.8333, 0.1668], ["Ga", 0.5, 0.3333, 0.1668], ["Ga", 0.6667, 0.6667, 0.1668], ["Ga", 0.8333, 1.0, 0.1668], ["Ga", 0.6667, 0.1667, 0.1668], ["Ga", 0.8333, 0.5, 0.1668], ["Ga", 0.0, 0.8333, 0.1668], ["Ga", 1.0, 0.3333, 0.1668], ["N", 0.0, 0.5, 0.1805], ["N", 0.1667, 0.8333, 0.1805], ["N", 0.0, 0.0, 0.1805], ["N", 0.1667, 0.3333, 0.1805], ["N", 0.3333, 0.6667, 0.1805], ["N", 0.3333, 0.1667, 0.1805], ["N", 0.5, 0.5, 0.1805], ["N", 0.6667, 0.8333, 0.1805], ["N", 0.5, 0.0, 0.1805], ["N", 0.6667, 0.3333, 0.1805], ["N", 0.8333, 0.6667, 0.1805], ["N", 0.8333, 0.1667, 0.1805], ["Ga", 0.0, 0.5, 0.2224], ["Ga", 0.1667, 0.8333, 0.2224], ["Ga", 0.0, 0.0, 0.2224], ["Ga", 0.1667, 0.3333, 0.2224], ["Ga", 0.3333, 0.6667, 0.2224], ["Ga", 0.3333, 0.1667, 0.2224], ["Ga", 0.5, 0.5, 0.2224], ["Ga", 0.6667, 0.8333, 0.2224], ["Ga", 0.5, 0.0, 0.2224], ["Ga", 0.6667, 0.3333, 0.2224], ["Ga", 0.8333, 0.6667, 0.2224], ["Ga", 0.8333, 0.1667, 0.2224], ["N", 0.1667, 0.6667, 0.2361], ["N", 0.3333, 1.0, 0.2361], ["N", 0.1667, 0.1667, 0.2361], ["N", 0.3333, 0.5, 0.2361], ["N", 0.5, 0.8333, 0.2361], ["N", 0.5, 0.3333, 0.2361], ["N", 0.6667, 0.6667, 0.2361], ["N", 0.8333, 1.0, 0.2361], ["N", 0.6667, 0.1667, 0.2361], ["N", 0.8333, 0.5, 0.2361], ["N", 0.0, 0.8333, 0.2361], ["N", 1.0, 0.3333, 0.2361], ["H", 0.3333, 1.0, 0.2579], ["H", 0.1667, 0.1667, 0.2579], ["H", 0.3333, 0.5, 0.2579], ["H", 0.5, 0.8333, 0.2579], ["H", 0.6667, 0.6667, 0.2579], ["H", 0.6667, 0.1667, 0.2579], ["H", 0.8333, 0.5, 0.2579], ["H", 0.0, 0.8333, 0.2579], ["H", 1.0, 0.3333, 0.2579], ["O", 0.7835, 0.1914, 0.8119], ["Ti", 0.3423, 0.8741, 0.8081], ["Hf", 0.0046, 0.6609, 0.6538], ["O", 0.5369, 0.6035, 0.8011], ["Ti", 0.5087, 0.6909, 0.8344], ["O", 0.3666, 0.7027, 0.8179], ["O", 0.4771, 0.045, 0.9082], ["O", 0.6694, 0.8501, 0.6401], ["O", 0.8154, 0.4707, 0.7268], ["O", 0.6436, 0.4035, 0.8048], ["O", 0.3163, 0.6428, 0.96], ["O", 0.0552, 0.6837, 0.6941], ["O", 0.3756, 0.8343, 0.7709], ["O", 0.0236, 0.1572, 0.9128], ["O", 0.3166, 0.3242, 0.682], ["O", 0.6078, 0.4895, 0.6934], ["Ti", 0.6826, 0.659, 0.9441], ["O", 0.16, 0.8155, 0.8048], ["Hf", 0.0026, 0.7382, 0.9309], ["O", 0.603, 0.0084, 0.8601], ["Ti", 0.6641, 0.5541, 0.7855], ["O", 0.3581, 0.681, 0.6417], ["O", 0.6292, 0.5283, 0.7474], ["Ti", 0.1689, 0.4969, 0.9451], ["Hf", 0.6769, 0.1761, 0.6664], ["O", 0.1697, 0.9833, 0.6922], ["O", 0.8336, 0.6493, 0.9621], ["Hf", 0.4672, 0.7227, 0.7734], ["Hf", 0.2932, 0.3374, 0.8237], ["O", 0.0262, 0.5127, 0.96], ["O", 0.1305, 0.3258, 0.8], ["Hf", 0.9837, 0.3395, 0.8274], ["O", 0.1609, 0.3916, 0.8533], ["O", 0.6336, 0.2403, 0.7538], ["Ti", 0.289, 0.1707, 0.7555], ["O", 0.1306, 0.5056, 0.9057], ["Hf", 0.6368, 0.6702, 0.7128], ["O", 0.1571, 0.3394, 0.9626], ["Ti", 0.4374, 0.9038, 0.8777], ["O", 0.3265, 0.1718, 0.641], ["Hf", 0.7343, 0.0054, 0.8338], ["O", 0.1856, 0.8335, 0.9101], ["O", 0.4695, 0.0125, 0.9612], ["O", 0.153, 0.8545, 0.9624], ["Hf", 0.1658, 0.1248, 0.669], ["O", 0.8487, 0.6733, 0.7872], ["Ti", 0.1606, 0.3666, 0.7605], ["O", 0.1579, 0.2159, 0.7443], ["Hf", 0.6495, 0.1601, 0.9372], ["O", 0.0009, 0.4893, 0.6385], ["O", 0.0196, 0.3804, 0.7456], ["Ti", 0.0064, 0.3204, 0.6646], ["O", 0.427, 0.2747, 0.7323], ["O", 0.1438, 0.4671, 0.6869], ["O", 0.5325, 0.5294, 0.9618], ["O", 0.4172, 0.7184, 0.8766], ["Hf", 0.5021, 0.3437, 0.6648], ["O", 0.4615, 0.0646, 0.8055], ["O", 0.2922, 0.3876, 0.9147], ["O", 0.6078, 0.769, 0.7441], ["Ti", 0.7748, 0.8089, 0.8864], ["Hf", 0.019, 0.6579, 0.7841], ["O", 0.1631, 0.3523, 0.6389], ["Hf", 0.994, 0.4963, 0.7173], ["O", 0.369, 0.8565, 0.6938], ["O", 0.475, 0.4839, 0.6397], ["O", 0.5731, 0.2368, 0.6921], ["O", 0.217, 0.0997, 0.9089], ["Hf", 0.6331, 0.2259, 0.7947], ["O", 0.3444, 0.2635, 0.7902], ["Ti", 0.4834, 0.8452, 0.6684], ["O", 0.8395, 0.6578, 0.639], ["Hf", 0.0661, 0.0945, 0.8736], ["O", 0.8008, 0.8239, 0.6943], ["O", 0.9516, 0.8954, 0.8697], ["O", 0.6609, 0.3079, 0.96], ["O", 0.4274, 0.505, 0.8503], ["O", 0.2288, 0.1798, 0.8481], ["Hf", 0.8639, 0.006, 0.938], ["O", 0.9372, 0.1299, 0.8467], ["O", 0.2372, 0.9861, 0.7488], ["O", 0.0008, 0.1618, 0.6812], ["Hf", 0.8219, 0.9655, 0.6671], ["O", 0.0293, 0.0542, 0.9626], ["Hf", 0.3054, 0.0006, 0.9333], ["O", 0.9926, 0.4877, 0.8017], ["O", 0.0983, 0.6768, 0.7448], ["O", 0.6863, 0.8046, 0.8512], ["O", 0.4829, 0.6724, 0.6882], ["O", 0.6134, 0.8694, 0.8048], ["Ti", 0.1984, 0.217, 0.9348], ["O", 0.8039, 0.2699, 0.9101], ["O", 0.5159, 0.999, 0.6422], ["O", 0.1598, 0.8187, 0.6371], ["Ti", 0.6206, 0.357, 0.7271], ["O", 0.9186, 0.4126, 0.8587], ["O", 0.8657, 0.3277, 0.6854], ["Ti", 0.9334, 0.4353, 0.896], ["O", 0.7506, 0.9438, 0.9015], ["O", 0.7822, 0.1136, 0.9602], ["Hf", 0.2112, 0.8585, 0.717], ["O", 0.6383, 0.3058, 0.6391], ["O", 0.3186, 0.5327, 0.7585], ["Hf", 0.3284, 0.5073, 0.6661], ["O", 0.7046, 0.8272, 0.961], ["O", 0.9976, 0.0037, 0.6408], ["O", 0.894, 0.8367, 0.9233], ["O", 0.6625, 0.9962, 0.684], ["O", 0.9025, 0.5731, 0.9064], ["O", 0.6485, 0.6445, 0.9059], ["Hf", 0.2982, 0.5089, 0.8825], ["O", 0.3127, 0.1695, 0.9594], ["O", 0.8381, 0.1751, 0.6402], ["O", 0.3298, 0.891, 0.8505]]}, "definitions": "The barrier for holes is the channel's valence edge less the insulator's, and that for electrons is the insulator's conduction edge less the channel's. By our own rule, the glass's valence edge passes over one filled level for every 20 anions, which in oxides usually puts it 0.2 to 0.7 eV under the highest, and with nitrogen can put it further. Its conduction edge passes over up to as many empty levels that are spread over fewer than ten atoms.", "run_times": ["r²SCAN and HSE06 on the channel's crystal (4 atoms): 11 s on 16 vCPUs (Intel Xeon).", "melt, quench and vibrations of the glass with PET-MAD, 6 runs (105 atoms): 1,919 to 3,175 s each on 4 vCPUs (AMD EPYC).", "r²SCAN relaxation of the glass in the DFT code, 6 runs (105 atoms): 136 to 359 s each on 16 vCPUs (AMD EPYC).", "levels of the glass in the DFT code, once with HSE06 and twice with dielectric-dependent PBE0, 6 runs (105 atoms): 445 to 846 s each on 16 vCPUs (AMD EPYC, Intel Xeon).", "melt and quench of the insulator on the channel with PET-MAD, 10 runs (282 atoms): 1,068 to 2,437 s each on 16 vCPUs (AMD EPYC, Intel Xeon).", "r²SCAN relaxation of the stack in the DFT code, 10 runs (372 atoms): 495 to 902 s each on 16 vCPUs (AMD EPYC, Intel Xeon)."]}